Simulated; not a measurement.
{"formula": "FeB", "space_group": "Pnma", "property": "magnetic ground state among collinear orders", "method": {"name": "r²SCAN", "program": "dft", "known_error": "On metals of V to Ni other than oxides and halides in our tests, it told rightly whether a magnet has a net moment or is an antiferromagnet in 82 of 96, made strong magnets' net moments 14% too large on average, and gave moments to 13 of 22 that have no magnetic order."}, "notes": ["The moments are spins alone, and a site's is that within a sphere whose radius is about 0.4 of its atom's shortest bond.", "A real form can lie above another if it is made at high pressure or temperature. DFT can also misrank two forms, as r²SCAN puts rutile above anatase, and hcp Co above bcc.", "r²SCAN puts the magnetic metals Cr, Fe and Co too low in energy beside many of their compounds, so one that has been made can seem unstable, most of all where that element is among its competing phases.", "r²SCAN can give a metal moments that are too large, or that the real one lacks, and can choose the wrong order."], "caution": "Some of these results are doubtful; see the notes after them.", "values": {"magnetic_order": "antiferromagnetic", "kind_of_order_is_decided_in_this_method": true, "net_moment_μB_per_formula_unit": 0.0, "site_moments_μB": {"Fe": [2.19, -2.19, 1.9, -1.9], "B": [0.06, -0.06, 0.03, -0.03]}, "list_of_orders": [{"order": "parallel spins", "energy_meV_per_magnetic_atom": 0}, {"order": "the ground state's order (spins opposed in 1/6 of the Fe–Fe pairs at 2.63 Å, none at 2.92 Å, half at 2.94 Å and half at 3.93 Å)", "energy_meV_per_magnetic_atom": 6.9}, {"order": "spins opposed in 1/3 of the Fe–Fe pairs at 2.63 Å, none at 2.92 Å, half at 2.94 Å and all at 3.93 Å", "energy_meV_per_magnetic_atom": 30}, {"order": "spins opposed in 1/3 of the Fe–Fe pairs at 2.63 Å, none at 2.92 Å, all at 2.94 Å and all at 3.93 Å", "energy_meV_per_magnetic_atom": 43}, {"order": "spins opposed in all of the Fe–Fe pairs at 2.63 Å, none at 2.92 Å, none at 2.94 Å and all at 3.93 Å", "energy_meV_per_magnetic_atom": 113}]}, "measured": ["The measured magnetic order is ferromagnetic, by magnetometry, on a polycrystal (Fries, thesis, 2017).", "The measured net moment is 1.1 μB per formula unit, from magnetic isotherms, on a polycrystal (Fries, thesis, 2017).", "A real order can be non-collinear, or repeat over a longer distance than any of the few arrangements that are calculated.", "A measured moment includes the orbital part, which a calculation without spin–orbit coupling leaves out.", "Measured: saturation moment per atom 0.56 μB (extrapolated to 0 K).", "Measured: saturation moment per atom 0.56 μB (FeB type, bulk magnetic measurements)."], "structure": {"cell": {"a": 5.488, "b": 2.926, "c": 4.05}, "sites": [["Fe", "4c", 0.1806, 0.25, 0.1207], ["B", "4c", 0.0357, 0.25, 0.6156]], "relaxed_in": "r²SCAN", "starting_structure": "a measured one from the Crystallography Open Database"}, "ground_state": {"method": "r²SCAN", "program": "dft", "energy_above_hull_meV_per_atom": 20}, "notes_on_the_results": {"notes": ["By their coarse meshes of k-points, the list's energies can be several meV off.", "The crystal lies 20 meV per atom above another structure of this formula, one from the Materials Project in space group Cmcm.", "Spins are parallel out to 2.61 Å, and opposed in half of the Fe–Fe pairs at 2.65 Å and in 1/4 at 2.93 Å.", "This is the lowest state found from 21 collinear starts. The list's distances and energies, per Fe, are from rougher runs with fewer k-points, on the structure relaxed from parallel spins. With the two compared states relaxed and with the full k-points, this state lies 10.5 meV per Fe below parallel spins. The list leaves out further states, from +50 up.", "In its magnetic order, a distortion strains the crystal by up to 0.3% and shifts atoms by up to 0.04 Å, which is averaged out in the structure that is given."]}}